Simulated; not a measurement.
{"formula": "Rb2CuCl4", "space_group": "Cmce", "property": "relaxed structure and ground state", "method": {"name": "B3LYP", "program": "dft", "in_general": "The crystal is relaxed with density functional theory in a plane-wave PAW code, using B3LYP, a hybrid functional that was fitted to molecules, with a fifth of exact exchange, with spin. DFT starts from a learned potential's guess (PET-MAD or PET-OMat) where that lies near the starting structure, and from the starting structure too where the guess goes far. A few collinear magnetic orders are tried wherever a moment survives, and the relaxation keeps the starting symmetry unless such an order lowers it. All this is at 0 K, for perfectly ordered crystals, without zero-point energy, spin–orbit coupling, a Hubbard U or long-range dispersion forces. Here r²SCAN relaxes each crystal first and searches its magnetic orders. B3LYP then relaxes it again on a coarser k-mesh, and its energy is corrected to the usual mesh by the change that r²SCAN shows between the two. In HSE06, where we tested it, that leaves an error of about 2 meV per atom in an insulator, and up to 20 in a metal. Where both functionals give a crystal no moments and a gap of over 0.15 eV, and r²SCAN shows that the coarser mesh displaces its structure, that is corrected in the same way."}, "structure": {"cell": {"a": 15.758, "b": 7.495, "c": 7.495}, "sites": [["Rb", "8d", 0.3626, 0, 0], ["Cu", "4a", 0, 0, 0], ["Cl", "8d", 0.1511, 0, 0], ["Cl", "8f", 0, 0.2155, 0.2155]], "relaxed_in": "B3LYP", "starting_structure": "a measured one from the Crystallography Open Database", "before_relaxation": {"space_group": "Cmce", "cell": {"a": 15.534, "b": 7.197, "c": 7.187}, "sites": [["Rb", "8d", 0.3584, 0, 0], ["Cu", "4a", 0, 0, 0], ["Cl", "8d", 0.1496, 0, 0], ["Cl", "8f", 0, 0.234, 0.232]]}}, "values": {"volume_Å3_per_atom": 31.61, "density_g_per_cm3": 2.82, "formation_energy_eV_per_atom": -1.557, "band_gap_eV": 2.8, "least_direct_gap_eV": 3.21, "magnetic_order": "ferromagnetic", "net_spin_moment_μB_per_formula_unit": 1.0, "largest_atomic_spin_moment_μB": 0.62}, "measured": ["Measured at an unlisted temperature: a = 15.534 Å, b = 7.197 Å and c = 7.187 Å (Witteveen et al., Materials Research Bulletin 9, 345, 1974; COD 1528214). The relaxed volume is 10.2% larger. In the measured cell, the relaxed fractional coordinates put every atom within 0.18 Å of its measured place."], "notes_on_the_results": {"notes": ["Relaxed Rb₂CuCl₄: space group Cmce, 14 atoms in the primitive cell, 31.61 Å³ per atom, 2.82 g/cm³", "Neighbours: Rb has 9 Cl (1 at 3.33, 4 at 3.44 and 4 at 3.75 Å). Cu has 6 Cl (2 at 2.28, 2 at 2.38 and 2 at 3.02 Å) [CuCl₆ octahedron, uneven bonds]. Cl1 has 1 Cu at 2.38 Å and 5 Rb (1 at 3.33 and 4 at 3.75 Å). Cl2 has 2 Cu at 2.28 and 3.02 Å (180° apart) and 4 Rb at 3.44 Å.", "Formation energy: −1.557 eV per atom, from bcc Rb (space group Im-3m), fcc Cu (space group Fm-3m) and Cl₂ molecules.", "Magnetism: undecided, since B3LYP can't rank its best parallel and opposed orders. The results here are for the one that is ferromagnetic, with a net moment of 1.00 μB per formula unit (μ₀M = 0.053 T). The pairs that Cl bridges at over 140° are Cu–Cl–Cu at 5.30 Å (180°). The moments within atomic spheres, whose radii are about 0.4 of each atom's shortest bond and so grow with it, are Cu 0.62, Cl1 0.08, Cl2 0.07 μB. r²SCAN searched the magnetic orders from nine collinear starts, and its best with opposed spins was then relaxed in B3LYP too. In B3LYP that lies 0.1 meV per Cu above parallel spins, which is too little to rank them. r²SCAN favours opposed spins, so an order that wasn't run in B3LYP may lie lower than either. So that difference isn't given as the energy between orders. In r²SCAN itself, the best order with opposed spins lies 0.2 meV per Cu below parallel spins.", "r²SCAN had relaxed the crystal to 28.59 Å³ per atom.", "Band gap (B3LYP): 2.80 eV, from the top of the valence bands at the zone-boundary point k = (1, 0, 0) in the majority spin to the bottom of the conduction bands at a point near k = (0, 0.59, 0) in the other. The least direct gap within one spin is 3.21 eV, at the zone-boundary point k = (1, 0, 0). On this structure r²SCAN's gap is 1.08 eV, and its least direct gap within one spin is 1.63 eV. Here k is in the reciprocal axes of the conventional cell."]}, "run_times": {"this_calculation": ["r²SCAN single point, 8 runs: from 6 s (14 atoms, 36 k-points, light settings) to 21 s (28 atoms, 12 k-points, spin-polarised) on 4 vCPUs (AMD EPYC), summing to 1.9 min.", "r²SCAN single point, 11 runs (spin-polarised): from 8 s (28 atoms, 18 k-points, light settings) to 20 s (14 atoms, 90 k-points) on 16 vCPUs (AMD EPYC), summing to 2.4 min.", "r²SCAN relaxation (14 atoms, 75 k-points, spin-polarised, 8 steps): 25 s on 16 vCPUs (Intel Xeon).", "B3LYP single point (14 atoms, 24 k-points, spin-polarised): 37 s on 16 vCPUs (AMD EPYC).", "B3LYP single point (28 atoms, 12 k-points, spin-polarised): 45 s on 32 vCPUs (AMD EPYC).", "PBEsol+U single point, 4 runs (spin-polarised): from 6 s (14 atoms, 6 k-points) to 14 s (28 atoms, 4 k-points) on 4 vCPUs, summing to 36 s.", "PBEsol+U search for the lowest filling of the orbitals, 2 runs (spin-polarised, light settings): 10 s (28 atoms, 4 k-points) and 41 s (14 atoms, 6 k-points) on 4 vCPUs.", "B3LYP single point (14 atoms, 24 k-points, spin-polarised): 3.8 min on 16 vCPUs (AMD EPYC).", "B3LYP single point (28 atoms, 12 k-points, spin-polarised): 5.5 min on 32 vCPUs (Intel Xeon).", "B3LYP relaxation (28 atoms, 12 k-points, spin-polarised, 5 steps): 2.0 min on 32 vCPUs (AMD EPYC).", "B3LYP relaxation (14 atoms, 24 k-points, spin-polarised, 6 steps): 2.0 min on 16 vCPUs (AMD EPYC).", "r²SCAN single point with band energies, 3 runs (14 atoms, 90 k-points, spin-polarised): from 10 s (bands at 20 k-points) to 30 s (bands at 54 k-points) on 16 vCPUs (AMD EPYC), summing to 66 s.", "B3LYP single point with band energies (14 atoms, 3×3×3 k-mesh, bands at 3 k-points, spin-polarised): 48 s on 16 vCPUs (AMD EPYC).", "Together these used 7.5 vCPU-hours."]}}